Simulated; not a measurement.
{"material": "amorphous SiO₂/largely crystalline HfO₂ with an oxide layer of 50% Nb and 50% Tm, at 10.9×10¹⁴ cations/cm²", "family": "thinner and thicker dipole layers between amorphous silica and largely crystalline hafnia", "design": {"dopant": "Nb", "codopant": "Tm", "share": 50, "cations": 12}, "added_cations_1e14_per_cm2": {"Nb": 5.44, "Tm": 5.44}, "method": "Learned potentials made this structure. NEP89 quenched the two films, and PET-MAD relaxed them, and then, with every mass set to 25 u, melted the middle of the stack at 5000 K, held it at 3200 K for 4.5 ps, cooled it to 1400 K in 9 ps and then to 100 K, and relaxed it. r²SCAN in our DFT code at 500 eV (PAW, Γ point, dipole correction) then relaxed it for up to 12 steps, towards 0.12 eV/Å. Atoms tagged 0 stayed where the potentials put them, and those tagged 2 moved as one body. The undoped stacks' and crystalline oxides' values were calculated beforehand in our DFT code, with the same PAW files. A threshold shift is the vacuum step of a blank, which is the same stack with a layer of HfO₂, less this stack's. The learned potential is poor for open 4f shells, so it melted Lu in place of Tm, and only the DFT relaxation tells the two apart. There Tm is trivalent, with its 4f electrons held in the core, so their levels are left out of the gap. The blank's layer has as many cations as this one. What HSE06 adds to the blank is taken from a blank with eight. No cell was tested for whether bonds still join the silica to the hafnia.", "check_against_measurements": "At this dose the method failed its check. With La, Al and Y, mean shifts from the blank were 0.37 V off, where predicting no shift gives 0.29, though the three came out in the measured order. From the stack with no layer, which wasn't the check's zero, they were 0.20 V off. The measured values were interpolated or scaled from other doses, and the other elements and quantities are unchecked at this one. No measured shift was compared for Nb. No measured shift was compared for Tm.", "limits": "There is no silicon channel, gate metal or fixed charge, and the layer was put at the interface by hand. The potentials have no explicit long-range electrostatics. PET-MAD's energies favour large dipoles more than r²SCAN's do, so it probably exaggerates differences between layers. The slab's free faces can set its gap. The melt's height is fixed by an assumed volume for each oxide, which the added thickness mostly repeats.", "note": "This is one small glass. Its step scatters from glass to glass by 0.6 to 1.2 V, depending on the layer, so only the mean of many is a prediction. A state's shares are as our DFT code divides it among the atoms, and another division would give other shares.", "caution": "Some of these results are doubtful; see the notes after them.", "zero_of_the_shifts": "The blank only adds HfO₂ to HfO₂, which should shift nothing, yet its vacuum step lies 0.41 ± 0.05 V from that of the stack with no layer, for an unknown cause. So the zero of these shifts is unsure by about that much, and those from the blank were mostly more negative than the measured ones. This layer's mean shift is negative from the blank and positive from the stack with no layer, so the calculation doesn't show which way it moves a threshold.", "threshold_shift_of_all_cells_V": {"mean": -0.107, "standard_error": 0.078, "cells": 128, "mean_from_the_stack_with_no_layer": 0.303}, "r2SCAN": {"vacuum_step_hafnia_less_silica_eV": -1.269, "slab_gap_eV": 2.885, "highest_filled_state_shares": {"O": 0.95, "Si": 0.03, "Hf": 0.0, "Nb": 0.0, "Tm": 0.01}, "lowest_empty_state_shares": {"O": 0.33, "Si": 0.01, "Hf": 0.02, "Nb": 0.64, "Tm": 0.01}, "threshold_shift_V": -0.445, "largest_force_left_eV_per_angstrom": 0.095, "dopants": {"Nb": {"effective_coordination_number": 4.3, "oxygen_bond_angstrom": 1.884, "share_of_its_oxygens_on_Si": 0.26, "share_of_its_oxygens_on_Hf": 0.22}, "Tm": {"effective_coordination_number": 5.29, "oxygen_bond_angstrom": 2.217, "share_of_its_oxygens_on_Si": 0.31, "share_of_its_oxygens_on_Hf": 0.38}}, "Si_O_Si_bridges": 41, "oxygens_on_one_Si": 14, "O_O_bonds": 0}, "structure_from_the_learned_potentials": {"cell_angstrom": [10.5, 10.5, 31.0], "elements": "O Si Si O O Si Si O O Si O O O O O O Si Si O O O O O Si O O O O O Si O O Si Si Si O O O O O Si O Si O O Si O Si O O O O O O Si Si Si O Si O Si O O O O O Si Si Si O O O O O O O Hf O O Hf Hf O Hf O Hf O O Hf O O O Hf O O Hf O Hf O O Hf O O O O Hf O O O Hf Hf O O O Hf O Hf O Hf O O O Hf O Hf O Hf O O O Hf O O Hf O O Hf O Hf O O O Hf O O O O O O Nb Tm O Tm O Nb O Nb O Nb Tm Tm O O O O O O O Nb O O O O Nb Tm O O Tm O O O", "tags": "011101101001001000001100111100000101100011010011010001100011010011011000122121121211212112122221111211222212211222212111211221121211122122112122111111111111111111111111111111111111", "positions_angstrom": [[3.617, 1.126, 7.45], [9.475, 10.304, 10.091], [5.48, 4.329, 14.918], [0.367, 2.583, 10.039], [2.63, 7.328, 5.624], [4.605, 4.595, 11.064], [1.328, 1.48, 10.703], [6.095, 4.151, 5.861], [2.732, 9.949, 17.933], [1.507, 3.139, 6.246], [9.418, 0.23, 6.078], [1.968, 7.679, 10.22], [2.141, 4.634, 6.008], [0.182, 6.115, 6.07], [5.666, 3.436, 10.368], [10.441, 2.784, 5.914], [6.279, 2.517, 6.051], [1.749, 6.162, 6.4], [7.219, 9.412, 6.929], [8.988, 1.961, 8.0], [2.085, 6.524, 12.614], [9.058, 10.062, 13.466], [2.459, 2.173, 5.35], [8.832, 9.543, 7.03], [7.429, 9.668, 15.769], [4.795, 8.428, 11.208], [5.543, 6.002, 10.846], [0.502, 5.52, 10.626], [9.32, 8.074, 6.634], [2.61, 7.685, 8.719], [4.846, 8.746, 6.39], [6.202, 2.205, 7.65], [6.778, 5.261, 6.851], [5.108, 9.474, 12.413], [9.443, 6.507, 7.006], [4.262, 3.871, 12.446], [8.626, 1.371, 16.784], [1.699, 2.822, 7.841], [9.465, 6.393, 8.637], [7.808, 2.2, 5.599], [8.092, 9.262, 12.464], [4.02, 4.957, 15.322], [3.26, 8.761, 6.167], [8.837, 9.151, 11.025], [5.09, 1.649, 5.334], [9.194, 1.832, 6.376], [2.748, 1.586, 9.923], [1.933, 6.209, 11.053], [9.324, 9.931, 8.529], [8.543, 5.821, 11.299], [3.969, 6.852, 9.033], [2.619, 8.9, 7.645], [6.53, 4.688, 8.351], [8.715, 1.249, 10.361], [4.278, 8.918, 15.285], [3.077, 2.262, 8.477], [6.088, 8.315, 7.297], [6.265, 6.781, 6.806], [9.516, 5.478, 10.013], [8.897, 4.016, 9.618], [3.602, 1.123, 5.82], [3.948, 4.079, 19.846], [8.343, 5.433, 6.506], [1.749, 6.509, 8.007], [4.195, 0.257, 12.389], [6.664, 9.956, 12.279], [5.746, 3.326, 8.728], [9.351, 2.488, 9.485], [5.147, 7.389, 10.023], [5.972, 8.356, 8.929], [3.092, 10.142, 5.317], [4.138, 3.494, 8.578], [5.454, 2.753, 14.658], [0.217, 7.954, 23.66], [0.266, 9.705, 25.614], [6.577, 6.186, 21.916], [1.632, 9.704, 24.14], [6.969, 6.322, 18.155], [4.086, 2.644, 21.938], [6.88, 2.697, 24.158], [0.171, 8.079, 21.449], [5.469, 0.952, 23.67], [7.888, 2.852, 20.396], [4.081, 9.691, 21.753], [9.472, 4.448, 25.25], [9.442, 1.413, 19.559], [8.324, 9.701, 25.68], [0.132, 4.387, 21.553], [9.836, 1.838, 14.567], [7.992, 4.447, 23.871], [0.073, 4.006, 16.945], [6.88, 6.198, 24.158], [3.067, 9.702, 25.674], [8.326, 6.201, 25.68], [1.631, 2.703, 24.137], [9.416, 9.899, 21.521], [4.991, 7.859, 21.5], [2.346, 1.933, 14.952], [8.861, 4.795, 20.801], [6.884, 9.699, 24.154], [1.434, 9.7, 21.957], [0.993, 8.472, 19.613], [5.51, 2.697, 25.63], [5.465, 4.446, 23.672], [1.63, 6.204, 24.139], [2.746, 7.954, 23.856], [0.929, 6.226, 21.879], [7.995, 7.949, 23.866], [9.47, 7.95, 25.25], [5.098, 4.475, 21.556], [4.037, 6.147, 21.721], [5.466, 7.943, 23.671], [8.325, 2.697, 25.683], [9.472, 0.95, 25.249], [5.511, 6.195, 25.63], [2.716, 9.8, 20.193], [0.215, 4.452, 23.658], [5.33, 0.925, 21.575], [8.48, 3.542, 18.4], [1.104, 4.036, 19.685], [0.268, 2.703, 25.615], [2.795, 2.588, 20.395], [6.619, 2.741, 22.014], [4.214, 4.451, 25.252], [5.51, 9.699, 25.621], [7.07, 8.204, 17.263], [6.413, 8.064, 19.995], [2.749, 0.951, 23.854], [9.392, 2.614, 21.772], [4.214, 7.95, 25.252], [0.987, 1.514, 17.275], [6.358, 4.537, 16.308], [0.089, 1.008, 21.503], [2.745, 4.456, 23.856], [0.266, 6.201, 25.616], [7.788, 9.575, 20.396], [0.22, 0.957, 23.658], [4.215, 0.95, 25.25], [3.69, 2.376, 17.582], [1.434, 2.761, 21.99], [7.997, 0.95, 23.863], [7.557, 6.199, 20.122], [3.068, 2.702, 25.666], [3.068, 6.204, 25.671], [0.998, 4.348, 14.2], [3.092, 5.113, 10.614], [6.893, 0.96, 20.163], [10.314, 9.636, 16.131], [2.779, 0.991, 16.827], [3.151, 7.701, 17.7], [3.75, 8.111, 19.733], [2.349, 6.064, 14.581], [0.551, 0.06, 10.512], [0.966, 5.204, 18.059], [8.61, 7.305, 16.463], [7.8, 5.934, 13.06], [5.088, 8.343, 16.639], [9.77, 2.205, 17.893], [10.206, 8.183, 17.766], [4.711, 4.308, 17.875], [2.97, 7.975, 15.422], [1.556, 1.922, 12.278], [6.178, 5.251, 13.708], [3.998, 0.972, 19.998], [6.428, 4.352, 19.924], [6.598, 9.691, 22.053], [1.468, 1.01, 20.049], [0.886, 2.578, 13.991], [1.174, 6.819, 16.904], [8.784, 5.338, 14.408], [3.912, 10.497, 15.536], [9.902, 6.08, 18.585], [8.982, 0.026, 15.328], [8.36, 5.192, 16.785], [8.32, 9.21, 18.437], [5.002, 8.694, 13.864], [4.028, 2.034, 13.379], [2.956, 5.52, 17.95], [7.812, 7.795, 13.13], [8.891, 7.629, 20.693]]}, "structure_after_r2SCAN": {"cell_angstrom": [10.5, 10.5, 31.0], "elements": "O Si Si O O Si Si O O Si O O O O O O Si Si O O O O O Si O O O O O Si O O Si Si Si O O O O O Si O Si O O Si O Si O O O O O O Si Si Si O Si O Si O O O O O Si Si Si O O O O O O O Hf O O Hf Hf O Hf O Hf O O Hf O O O Hf O O Hf O Hf O O Hf O O O O Hf O O O Hf Hf O O O Hf O Hf O Hf O O O Hf O Hf O Hf O O O Hf O O Hf O O Hf O Hf O O O Hf O O O O O O Nb Tm O Tm O Nb O Nb O Nb Tm Tm O O O O O O O Nb O O O O Nb Tm O O Tm O O O", "tags": "011101101001001000001100111100000101100011010011010001100011010011011000122121121211212112122221111211222212211222212111211221121211122122112122111111111111111111111111111111111111", "positions_angstrom": [[3.617, 1.126, 7.45], [9.531, 10.323, 10.072], [5.684, 4.38, 14.763], [0.395, 2.594, 9.998], [2.63, 7.328, 5.624], [4.637, 4.629, 11.064], [1.363, 1.502, 10.673], [6.095, 4.151, 5.861], [2.846, 10.316, 17.696], [1.507, 3.139, 6.246], [9.418, 0.23, 6.078], [1.95, 7.703, 10.197], [2.141, 4.634, 6.008], [0.182, 6.115, 6.07], [5.665, 3.438, 10.373], [10.441, 2.784, 5.914], [6.279, 2.517, 6.051], [1.749, 6.162, 6.4], [7.219, 9.412, 6.929], [8.988, 1.961, 8.0], [2.171, 6.641, 12.562], [8.853, 10.447, 13.276], [2.459, 2.173, 5.35], [8.832, 9.543, 7.03], [7.381, 10.02, 15.675], [4.702, 8.402, 11.172], [5.583, 6.016, 10.806], [0.546, 5.517, 10.626], [9.32, 8.074, 6.634], [2.61, 7.685, 8.719], [4.846, 8.746, 6.39], [6.202, 2.205, 7.65], [6.778, 5.261, 6.851], [5.097, 9.566, 12.223], [9.443, 6.507, 7.006], [4.296, 3.976, 12.483], [8.674, 1.76, 16.581], [1.699, 2.822, 7.841], [9.465, 6.393, 8.637], [7.808, 2.2, 5.599], [8.053, 9.425, 12.337], [4.267, 5.071, 15.26], [3.26, 8.761, 6.167], [8.936, 9.158, 11.01], [5.09, 1.649, 5.334], [9.194, 1.832, 6.376], [2.782, 1.575, 9.905], [1.97, 6.239, 11.032], [9.324, 9.931, 8.529], [8.599, 5.962, 11.25], [3.969, 6.852, 9.033], [2.619, 8.9, 7.645], [6.53, 4.688, 8.351], [8.759, 1.256, 10.361], [4.365, 9.222, 15.119], [3.077, 2.262, 8.477], [6.088, 8.315, 7.297], [6.265, 6.781, 6.806], [9.56, 5.495, 10.006], [8.918, 4.027, 9.665], [3.602, 1.123, 5.82], [4.04, 4.539, 19.576], [8.343, 5.433, 6.506], [1.749, 6.509, 8.007], [4.162, 0.33, 12.175], [6.63, 10.006, 11.907], [5.746, 3.326, 8.728], [9.369, 2.499, 9.481], [5.147, 7.39, 10.004], [5.972, 8.356, 8.929], [3.092, 10.142, 5.317], [4.138, 3.494, 8.578], [5.674, 2.81, 14.487], [0.33, 8.352, 23.357], [0.378, 10.103, 25.312], [6.719, 6.632, 21.584], [1.744, 10.101, 23.837], [6.896, 6.57, 17.9], [4.208, 3.038, 21.621], [6.993, 3.095, 23.856], [0.3, 8.457, 21.141], [5.582, 1.35, 23.367], [8.018, 3.231, 20.152], [4.212, 10.088, 21.487], [9.585, 4.846, 24.948], [9.553, 1.724, 19.33], [8.437, 10.099, 25.377], [0.26, 4.771, 21.264], [9.862, 2.158, 14.366], [8.104, 4.844, 23.569], [0.185, 4.32, 16.692], [6.993, 6.596, 23.855], [3.18, 10.1, 25.372], [8.439, 6.599, 25.377], [1.744, 3.1, 23.834], [9.565, 10.274, 21.272], [5.162, 8.279, 21.172], [2.443, 2.227, 14.819], [8.972, 5.193, 20.582], [6.996, 10.097, 23.851], [1.564, 10.079, 21.651], [1.158, 8.798, 19.303], [5.623, 3.095, 25.328], [5.577, 4.844, 23.369], [1.743, 6.602, 23.837], [2.859, 8.352, 23.553], [1.05, 6.611, 21.588], [8.107, 8.347, 23.564], [9.583, 8.348, 24.947], [5.208, 4.876, 21.264], [4.201, 6.577, 21.452], [5.579, 8.34, 23.369], [8.438, 3.094, 25.381], [9.585, 1.348, 24.946], [5.624, 6.593, 25.328], [2.854, 10.19, 19.937], [0.327, 4.85, 23.356], [5.449, 1.319, 21.278], [8.647, 3.904, 18.209], [1.202, 4.397, 19.401], [0.38, 3.101, 25.313], [2.937, 2.985, 20.07], [6.734, 3.133, 21.745], [4.326, 4.849, 24.95], [5.622, 10.097, 25.318], [7.052, 8.569, 17.221], [6.584, 8.504, 19.554], [2.861, 1.349, 23.551], [9.532, 3.003, 21.499], [4.326, 8.348, 24.95], [1.085, 1.834, 17.043], [6.592, 4.603, 16.12], [0.229, 1.399, 21.211], [2.857, 4.853, 23.553], [0.379, 6.599, 25.314], [7.969, 10.014, 20.105], [0.332, 1.355, 23.355], [4.327, 1.348, 24.948], [3.768, 2.77, 17.421], [1.571, 3.148, 21.684], [8.11, 1.347, 23.561], [7.702, 6.558, 19.828], [3.18, 3.1, 25.364], [3.18, 6.602, 25.369], [1.116, 4.594, 14.029], [3.117, 5.129, 10.607], [7.009, 1.365, 19.896], [10.285, 9.963, 15.822], [2.894, 1.38, 16.636], [3.132, 8.076, 17.503], [3.909, 8.506, 19.476], [2.538, 6.23, 14.517], [0.605, 0.076, 10.48], [1.04, 5.55, 17.785], [8.575, 7.67, 16.357], [7.924, 6.15, 13.005], [5.114, 8.687, 16.511], [9.876, 2.536, 17.66], [10.23, 8.544, 17.486], [4.902, 4.764, 17.618], [3.077, 8.247, 15.233], [1.612, 2.002, 12.213], [6.345, 5.33, 13.562], [4.138, 1.348, 19.709], [6.556, 4.701, 19.672], [6.719, 10.039, 21.729], [1.606, 1.392, 19.757], [0.951, 2.829, 13.84], [1.192, 7.166, 16.627], [8.953, 5.607, 14.343], [4.008, 10.819, 15.279], [9.952, 6.413, 18.327], [8.899, 0.374, 15.142], [8.464, 5.53, 16.579], [8.461, 9.668, 18.175], [5.136, 8.926, 13.741], [4.14, 2.045, 13.327], [3.007, 5.868, 17.613], [7.83, 8.009, 13.119], [9.027, 8.026, 20.367]]}, "notes_on_the_results": {"known_limit": "Where our DFT code holds a lanthanide's 4f shell in the core, it uses pslibrary's PAW files with an added f projector. That projector was set by agreement with VASP, so a repeat in VASP isn't wholly independent. "}, "run_times": ["melt and quench of 2 cells with the learned potential PET-MAD, 64 runs (180 atoms): 2,581 to 5,042 s each on 4 vCPUs (AMD EPYC, Intel Xeon).", "r²SCAN relaxation in our DFT code, 128 runs (180 atoms): 157 to 736 s each on 16 vCPUs (AMD EPYC, Intel Xeon).", "HSE06 single point in our DFT code, 4 runs (180 atoms): 952 to 1,019 s each on 16 vCPUs (AMD EPYC)."]}